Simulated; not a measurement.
{"formula": "MnCo4Ge6", "space_group": "I-42m", "property": "relaxed structure and formation energy", "method": {"name": "r²SCAN", "program": "dft", "known_error": "On magnetic metals in our tests, it missed measured formation enthalpies by 0.08 eV per atom and volumes by 2% on average. Its competing phases and elements may have used one too. Put on one zero, their energies agreed within 0.13 meV per atom in nine of ten, but about one magnetic run in fifty ended in another state."}, "notes": ["A learned potential took the relaxation's first steps, and DFT finished it. No distortion of lower symmetry was looked for, except any that an order of spins or orbitals brings, so the crystal may be unstable against one.", "The hull is built from a list of measured and predicted phases of these elements, in the same method. Most of those were relaxed by a learned potential and then loosely by DFT, which in a few left the potential's cell as it was.", "In our tests the cohesive energies of 22 transition metals missed by 0.4 eV per atom on average, and a compound carries its elements' errors in proportion.", "The states at the Fermi level are averaged over about 0.1 eV.", "A label such as Ge1 counts that element's sites, in the structure's order.", "The formation energy is relative to antiferromagnetic δ-Mn (lower in r²SCAN than its usual form), ferromagnetic fcc Co (lower in r²SCAN than its usual form) and diamond Ge.", "Our list of phases has no other structure of this formula, so none was compared.", "r²SCAN puts the magnetic metals Cr, Fe and Co too low in energy beside many of their compounds, so one that has been made can seem unstable, most of all where that element is among its competing phases. In our tests, the formation energies of CoSb, Co₂P, Zr₂Co, HfCo₂, FeGe, FeSi and Cr₃Si lay about 0.1 to 0.2 eV per atom above measured ones, but those of Pt's alloys with Cr or Fe (CrPt₃, FePt, FePt₃ and Fe₃Pt) lay about as far below.", "r²SCAN can give a metal moments that are too large, or that the real one lacks, and can choose the wrong order."], "caution": "Some of these results are doubtful; see the notes after them.", "values": {"formation_energy_eV_per_atom": -0.07, "energy_above_hull_meV_per_atom": 66, "cohesive_energy_eV_per_atom": 4.2, "band_gap_eV": 0.0, "states_at_fermi_level_per_eV_per_atom": 0.28, "unenhanced_sommerfeld_coefficient_mJ_per_K2_per_mol_of_atoms": 0.66, "density_g_per_cm3": 7.61, "volume_Å3_per_atom": 14.41, "magnetic_order": "ferromagnetic", "kind_of_order_is_decided_in_this_method": false, "net_moment_μB_per_formula_unit": 4.98, "dimensions_of_bonding": 3, "is_polar": false, "nearest_neighbours_Å": {"Co–Ge": 2.27, "Mn–Co": 2.81}, "neighbours": {"Mn": "4 Co at 2.81 Å and 12 Ge (4 at 2.87, 4 at 3.04 and 4 at 3.40 Å)", "Co": "6 Ge at 2.27 to 2.46 Å, 2 Co at 2.59 Å and 1 Mn at 2.81 Å", "Ge1": "4 Co at 2.32 Å, 4 Ge at 2.89 Å and 2 Mn at 3.04 Å", "Ge2": "4 Co (1 at 2.27, 2 at 2.39 and 1 at 2.46 Å), 3 Ge (1 at 2.80 and 2 at 2.89 Å) and 2 Mn at 2.87 and 3.40 Å [6 more Ge at 3.30 to 3.38 Å]"}, "lowest_mixture_of_other_formulas": [{"formula": "CoGe", "space_group": "Pnma", "share_of_atoms": 0.364, "formation_energy_eV_per_atom": -0.104, "structure_is_by_analogy": true}, {"formula": "Co2MnGe", "space_group": "Fm-3m", "share_of_atoms": 0.364, "formation_energy_eV_per_atom": -0.272, "structure_is_from": "the Materials Project"}, {"formula": "Ge", "share_of_atoms": 0.273}], "energy_above_that_mixture_meV_per_atom": 66}, "structure": {"cell": {"a": 6.077, "c": 8.584}, "sites": [["Mn", "2a", 0, 0, 0], ["Co", "8i", 0.1829, 0.1829, 0.4226], ["Ge", "4c", 0, 0.5, 0], ["Ge", "8i", 0.1628, 0.1628, 0.7082]], "relaxed_in": "r²SCAN", "before_relaxation": {"source": "a calculated one from the Alexandria database", "space_group": "I-42m", "cell": {"a": 6.128, "c": 8.651}, "sites": [["Mn", "2a", 0, 0, 0], ["Co", "8i", 0.183, 0.183, 0.4246], ["Ge", "4c", 0, 0.5, 0], ["Ge", "8i", 0.1607, 0.1607, 0.7123]]}}, "notes_on_the_results": {"notes": ["The relaxed crystal is itself among the listed phases, one from Alexandria.", "The magnetic order is undecided, since the lowest states are too close to rank with confidence."]}, "run_times": {"relaxation_and_ground_state": ["The learned potential PET-OMat, first guess at the structure, which DFT may not use (11 atoms): 13 s on 4 vCPUs (Intel Xeon).", "r²SCAN single point, 5 runs (11 atoms, spin-polarised): from 15 s (75 k-points) to 69 s (384 k-points, light settings) on 4 vCPUs (Intel Xeon), summing to 4.0 min.", "r²SCAN single point, 5 runs (spin-polarised): from 10 s (22 atoms, 150 k-points, light settings) to 4.5 min (44 atoms, 128 k-points, light settings) on 16 vCPUs (AMD EPYC), summing to 7.8 min.", "r²SCAN single point, 2 runs (22 atoms, 256 k-points, spin-polarised): 4 s (light settings) and 5 s on one H100 GPU.", "r²SCAN relaxation (11 atoms, 6×6×6 k-mesh, spin-polarised, 6 steps): 33 s on 4 vCPUs (AMD EPYC 9R45).", "r²SCAN relaxation, 2 runs (spin-polarised): 2.0 min (22 atoms, 256 k-points, 5 steps) and 5.9 min (44 atoms, 72 k-points, 4 steps) on 16 vCPUs.", "r²SCAN single point with band energies (11 atoms, 8×8×8 k-mesh, bands at 145 k-points, spin-polarised): 25 s on 16 vCPUs (AMD EPYC).", "Together these used 4.6 vCPU-hours and 9 s of an H100."]}}